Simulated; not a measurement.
{"formula": "BaLaSi2", "space_group": "Cmcm", "property": "electric field gradients and quadrupole couplings", "method": {"name": "r²SCAN", "program": "dft", "known_error": "In our tests on 74 crystals, none a known magnet or with a U, 83 quadrupole couplings lay typically 10% from the measured ones, but small ones can be far off, and in four salts with nearly degenerate d orbitals Fe's Mössbauer splittings were mostly 1.6 to 3 times too large."}, "notes": ["The gradients are for atoms at rest. Vzz is the tensor's principal value of largest size. A coupling is the size of eQVzz/h, for the isotope's tabulated quadrupole moment Q (Stone, IAEA, INDC(NDS)-0833, 2021).", "The gradients are those of the magnetic state, whose order, uneven filling of the orbitals or slight distortion can give a site a gradient or an asymmetry that the structure's symmetry forbids. Where it makes a site's atoms differ, the largest is given. An NQR line leaves out the hyperfine field of that order, which would split it."], "caution": "Some of these results are doubtful; see the notes after them.", "structure": {"cell": {"a": 4.66, "b": 15.044, "c": 6.766}, "sites": [["Ba", "4c", 0, 0.2221, 0.25], ["La", "4c", 0, 0.9518, 0.25], ["Si", "8f", 0, 0.4256, 0.5692]], "relaxed_in": "r²SCAN", "starting_structure": "a calculated one from the Materials Project"}, "values": {"sites": {"Ba": {"Vzz_1e21_V_per_m2": -7.92, "asymmetry": 0.3, "isotope": "137Ba", "quadrupole_coupling_size_MHz": 45.2, "highest_NQR_line_MHz": 23.0}, "La": {"Vzz_1e21_V_per_m2": 10.5, "asymmetry": 0.21, "Vzz_axis": "along b", "isotope": "139La", "quadrupole_coupling_size_MHz": 52.3, "highest_NQR_line_MHz": 11.2}, "Si": {"Vzz_1e21_V_per_m2": 2.72, "asymmetry": 0.74}}}, "ground_state": {"method": "r²SCAN", "program": "dft", "energy_above_hull_meV_per_atom": 0, "magnetic_order": "antiferromagnetic"}, "notes_on_the_results": {"notes": ["At Ba and Si, a coarser mesh of k-points may change the gradient by up to a quarter, or by 0.04 × 10²¹ V/m² where it is small.", "The remaining notes are on the crystal's structure and ground state.", "Only some starts reach its moments, and DFT often gives such a metal moments that the real one lacks, so this one's may not be real."]}, "run_times": {"this_property": ["r²SCAN single point with electric field gradients, 2 runs (16 atoms, spin-polarised): 38 s (200 k-points) and 2.9 min (420 k-points) on 16 vCPUs."]}}